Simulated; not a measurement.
{"formula": "Sr2Pd3Au", "space_group": "R-3m", "property": "orbital make-up of the electronic states", "method": {"name": "r²SCAN, with Löwdin's projections of the states", "program": "our DFT code", "known_error": "In our tests on 61 crystals, our DFT code and VASP agreed within 0.05 eV on a centre and 1 point on a share nine times in ten, but another choice of orbitals often changes a share by 10 to 60% of itself, and typically moves a centre by 0.1 eV, or by 0.3 for an early metal's d and 0.7 for a metal's p."}, "notes": ["Our DFT code projects the states on free atoms' orbitals, made orthogonal by Löwdin's method, and our own script averages over energy, so counts and shares are approximate.", "A shell's centre is the mean energy of the middle 80% of its filled states, over all its element's atoms, and its marks are the means around their 10% and 90% points. Its count includes its share of the bonds, so a formally empty shell has one too.", "Energies are from the Fermi level, and states are counted down to −12 eV. A shell may have gaps between its marks, so its centre is a mean and needn't be a level. Weight in a distant band can pull a mark far out, and the centre too.", "Densities of states are of both spins, and are converged to about 5%, except beside narrow peaks and in dips. Those at the Fermi level are averaged over about 0.1 eV, so beside a steep edge they take in its tail.", "The empty d shell of Sr is projected on for the shares, and not for the counts.", "The d shell of Sr is wide enough to take in part of the neighbours' states, so its weight at the Fermi level can be too high.", "These states are calculated without spin–orbit coupling, which would split Au 5d."], "caution": "Some of these results are doubtful; see the notes after them.", "structure": {"cell": {"a": 5.645, "c": 13.58}, "sites": [["Sr", "6c", 0, 0, 0.3751], ["Pd", "9d", 0.5, 0, 0.5], ["Au", "3a", 0, 0, 0]], "relaxed_in": "r²SCAN", "starting_structure": "a calculated one from the Alexandria database"}, "values": {"filled_shells": {"Pd 4d": {"electrons_per_atom": 9.6, "centre_eV": -2.6, "lower_mark_eV": -4.2, "upper_mark_eV": -1.4}, "Au 5d": {"electrons_per_atom": 9.7, "centre_eV": -4.78, "lower_mark_eV": -5.4, "upper_mark_eV": -2.6}}, "states_at_the_fermi_level_per_eV_per_atom": 0.4, "mean_states_per_eV_per_atom_in_ranges_from_the_fermi_level": {"−1.5 to 0 eV": 0.54, "−0.3 to 0 eV": 0.45, "0 to 0.3 eV": 0.34, "0 to 1.5 eV": 0.39}, "shares_at_the_fermi_level_percent": {"Sr 4d": 30, "Pd 4d": 26, "Au 5d": 3, "the rest": 41}, "states_at_the_fermi_level_per_eV_per_atom_of_its_element": {"Sr 4d": 0.36, "Pd 4d": 0.2, "Au 5d": 0.08}}, "ground_state": {"method": "r²SCAN", "program": "our DFT code", "energy_above_hull_meV_per_atom": 0, "magnetic_order": "none"}, "notes_on_the_results": {"notes": ["Within 1.5 eV of the Fermi level the density of states, per eV and atom and averaged over about 0.1 eV, is highest (1.34) at the lower end of that range. Within 1.5 eV of the Fermi level it is lowest (0.24) at +0.50 eV.", "The rest of the states lies in shells that aren't named, such as most elements' outer s, or in no orbital, as between the atoms. At the Fermi level it is so large that the named shells are a poor description. Most metals' empty p shells aren't projected on, so their neighbours' counts and shares take in part of that weight."]}, "run_times": {"this_property": ["Our DFT code, r²SCAN single point with density of states, 2 runs (6 atoms, 8×8×8 k-mesh, 14×14×14 k-mesh for the density of states): 10 to 18 s each on 16 vCPUs (AMD EPYC).", "Of these, the runs added for the analysis of the shells (methods run: r²SCAN) used 2.7 vCPU-minutes.", "Of these, the runs added for the analysis of the Fermi level (methods run: r²SCAN) used 4.8 vCPU-minutes.", "A calculation may also rest on runs that weren't added for it."]}}